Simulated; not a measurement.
{"formula": "Rb3NaV2Cl9", "space_group": "C2/m", "property": "effective masses", "method": {"name": "r²SCAN+U+rVV10 without spin–orbit coupling or phonons, as the bare bands' conductivity masses, averaged over each edge's carriers at 300 K", "program": "The DFT code and BoltzTraP2 26.3.1"}, "notes": ["A carrier's mass is the harmonic mean over directions.", "The distance to the next band is the least at one k-point, among the states within 0.1 eV of the edge.", "The moments are held in their order, which a real crystal may have lost at 300 K. Another order, even of nearly the same energy, can halve or double a heavy mass.", "Values are capped at 50 mₑ. A heavier mass is only rough, and the interpolation's noise can make it far too light.", "These masses can depend strongly on the U, and with the same U two codes differed by a quarter in one of our tests. Real carriers in such a crystal may hop as small polarons, which are left out.", "The remaining notes are on the crystal's structure and ground state.", "In our tests on five chlorides and bromides, the gap in r²SCAN with a U was up to 1.5 eV too narrow.", "r²SCAN+U+rVV10 can choose the wrong magnetic order, or give one to a crystal that really has none.", "With a U, an order of the d orbitals can distort a crystal far more than it really does."], "caution": "Some of these results are doubtful; see the notes after them.", "structure": {"cell": {"a": 12.195, "b": 7.109, "c": 8.734, "beta": 90.5}, "sites": [["Rb", "2a", 0, 0, 0], ["Rb", "4i", 0.3324, 0, 0.3432], ["Na", "2c", 0, 0, 0.5], ["V", "4i", 0.3351, 0, 0.8368], ["Cl", "2b", 0, 0.5, 0], ["Cl", "4e", 0.25, 0.25, 0], ["Cl", "4i", 0.1742, 0, 0.683], ["Cl", "8j", 0.0862, 0.2602, 0.3186]], "relaxed_in": "r²SCAN+U+rVV10 (U = 1 eV on V)", "starting_structure": "a calculated one from the Alexandria database"}, "values": {"electron_mass_mₑ": 15, "electron_masses_by_direction_mₑ": {"at 19° from [101]": 5.6, "along b": 45, "along [10−1]": "over 50"}, "electron_density_of_states_mass_mₑ": 9.0, "effective_density_of_conduction_states_at_300_K_per_cm3": 6.8e+20, "distance_to_the_next_conduction_band_of_its_spin_eV": 2.0, "hole_mass_mₑ": 10, "hole_masses_by_direction_mₑ": {"at 17° from [101]": 4.1, "along b": 27, "at 2° from [10−1]": "over 50"}, "hole_density_of_states_mass_mₑ": 7.8, "effective_density_of_valence_states_at_300_K_per_cm3": 5.5e+20, "distance_to_the_next_valence_band_of_its_spin_eV": 0.41}, "ground_state": {"method": "r²SCAN+U+rVV10", "program": "dft", "energy_above_hull_meV_per_atom": 27, "magnetic_order": "antiferromagnetic"}, "notes_on_the_results": {"notes": ["Electrons: 5.62 mₑ at 19° from [101], 45.1 along b and 700 along [10−1], with a harmonic mean of 14.9. Their density-of-states mass, with all bands and valleys, is 9.03 mₑ. At the edge's own wavevector, the next band of its spin lies 2.00 eV higher. Among the states within 0.1 eV of the edge, that vertical distance is no smaller.", "Holes: 4.07 mₑ at 17° from [101], 27.3 along b and 65 at 2° from [10−1], with a harmonic mean of 10.1. Their density-of-states mass, with all bands and valleys, is 7.83 mₑ. At the edge's own wavevector, the next band of its spin lies 0.57 eV lower. Among the states within 0.1 eV of the edge, that vertical distance falls to about 0.41 eV.", "The gap of these bands, 0.16 eV, is well under HSE06's, 0.35, but HSE06 can overstate the gaps of such compounds, so either may be the nearer.", "The real crystal may be a metal, without these band edges.", "The magnetic cell is twice as large as the crystal's primitive cell. That folds the bands, so the next band can be the same one, brought from another wavevector.", "The remaining notes are on the crystal's structure and ground state.", "The crystal's relaxation began in space group P-3m1 with 15 atoms in the primitive cell, and didn't keep that symmetry."], "on_the_method": {"known_error": "We have no test on magnets or on bands as narrow as its electrons' and holes', whose masses depend strongly on the functional and the U, and whose real carriers often hop as small polarons."}}, "run_times": {"this_property": ["r²SCAN+U+rVV10 single point with band energies, 4 runs (30 atoms, 144 k-points, spin-polarised): from 88 s (bands at 23 k-points) to 4.9 min (bands at 152 k-points) on 16 vCPUs, summing to 12 min.", "BoltzTraP2, band interpolation and Boltzmann transport (30 atoms, 4 bands, 147 irreducible k-points): 2 s on 4 vCPUs (Intel Xeon).", "Together these used 3.1 vCPU-hours."]}}